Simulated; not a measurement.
{"formula": "Ir2TiAl", "space_group": "I4/mmm", "property": "Bader charges", "method": {"name": "r²SCAN, with Bader's analysis of the density", "program": "our DFT code", "known_error": "In our tests on over 100 crystals, our DFT code's and VASP's mean charges of an element differed by 0.01 e in the median, and by about 0.3 e at most, in perchlorates, where our DFT code's match a calculation with all the electrons."}, "notes": ["A Bader charge is not an oxidation state: in a salt it's usually smaller, and in an alloy it also counts how the atoms share the space.", "Our own script averages the atoms' charges, and gives any maximum of the density on a bond between two like atoms of a non-metal or metalloid to those atoms.", "Electrons between the atoms, as in an electride, count as an atom's unless the density has a maximum there.", "The values leave out spin–orbit coupling."], "structure": {"cell": {"a": 4.109, "c": 6.745}, "sites": [["Ir", "4d", 0, 0.5, 0.25], ["Ti", "2a", 0, 0, 0], ["Al", "2b", 0, 0, 0.5]], "relaxed_in": "r²SCAN", "starting_structure": "a calculated one from the Open Quantum Materials Database"}, "values": {"mean_charges_e": {"Ir": -1.86, "Ti": 1.6, "Al": 2.11}, "mean_basin_volumes_Å3": {"Ir": 21.8, "Ti": 8.4, "Al": 5.0}}, "ground_state": {"method": "r²SCAN", "program": "our DFT code", "energy_above_hull_meV_per_atom": 0, "magnetic_order": "none"}, "run_times": {"this_property": ["Our DFT code, r²SCAN single point with Bader charges (4 atoms, 3,888 k-points): 20 s on 4 vCPUs (AMD EPYC)."]}}